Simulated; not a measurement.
{"formula": "Am4Se7S", "space_group": "P1", "property": "plasma frequency and Fermi velocity", "method": {"name": "r²SCAN", "program": "The DFT code and BoltzTraP2 26.3.1", "known_error": "In our tests on 28 metals, its plasma frequencies missed the measured ones by 13% in the median and were mostly too high, most of all in the magnets Fe and FeSn, at 1.7 and 2.6 times the measured."}, "notes": ["BoltzTraP2 interpolated the bands from 962 irreducible k-points. The sums over the Fermi surface are at 300 K, without spin–orbit coupling. The plasma frequency is Drude's, unscreened. All electrons are taken to have one mean free path λ, which isn't calculated. Correlations that make electrons heavier are left out.", "In reality an actinide's 5f bands are much changed by spin–orbit coupling and by correlation, which are left out, so these figures are only a rough guide wherever those bands reach the Fermi level.", "These are the figures of the magnetic order that is given, and can change much with that order.", "The remaining notes are on the crystal's structure and ground state.", "Nearly all the compounds of Am from which the hull is built are copies of like elements' compounds, so a missing competing phase is likelier than usual.", "A partly filled 5f shell has several states in r²SCAN, and a calculation can end in one that is up to 0.1 eV per atom above the lowest, with another gap and another ranking of the magnetic orders. In our tests against measurement, r²SCAN bound trivalent americium too weakly, by about 0.8 eV for each Am atom, and tetravalent by 0.4. So it can make americium divalent where it really isn't.", "The ground state's moments on americium are the spins alone, without the orbital moments that spin–orbit coupling brings. In trivalent americium, the usual kind, the orbital moment cancels the spin, so americium may really have no moment.", "r²SCAN puts the filled 5f levels of americium too high and the empty ones too low, which can close a gap, and then makes its magnetic order unreliable.", "r²SCAN can give a metal moments that are too large, or that the real one lacks, and can choose the wrong order."], "structure": {"cell": {"a": 4.117, "b": 8.191, "c": 8.51, "alpha": 90.15, "beta": 90.03, "gamma": 90.04}, "sites": [["Am", "1a", 0, 0, 0], ["Am", "1a", 0.0205, 0.4998, 0.0119], ["Am", "1a", 0.4928, 0.7647, 0.5812], ["Am", "1a", 0.5237, 0.2501, 0.5812], ["Se", "1a", 0.0155, 0.5049, 0.6584], ["Se", "1a", 0.0617, 0.2458, 0.2961], ["Se", "1a", 0.452, 0.0089, 0.2908], ["Se", "1a", 0.5039, 0.7512, 0.9298], ["Se", "1a", 0.5147, 0.2521, 0.9305], ["Se", "1a", 0.5619, 0.5101, 0.2951], ["Se", "1a", 0.9527, 0.7486, 0.2956], ["S", "1a", 0.0013, 0.0045, 0.6575]], "relaxed_in": "r²SCAN", "starting_structure": "a guess, made by putting other elements into another crystal's structure, with its cell estimated from like compounds, by learned potentials and a fit to DFT's volumes"}, "values": {"plasma_frequency_eV": 2.63, "rms_fermi_velocity_1e5_m_per_s": 2.51, "resistivity_times_mean_free_path_1e-16_ohm_m2": 27.9, "lowest_plasma_frequency_eV": 1.15, "highest_plasma_frequency_eV": 3.39, "resistivity_times_mean_free_path_along_best_axis_1e-16_ohm_m2": 21.6, "resistivity_times_mean_free_path_along_worst_axis_1e-16_ohm_m2": 43.2, "spin_polarisation_of_current_percent": -45}, "ground_state": {"method": "r²SCAN", "program": "dft", "energy_above_hull_meV_per_atom": 4, "magnetic_order": "ferromagnetic"}, "notes_on_the_results": {"notes": ["The plasma frequency is 3.39 eV at 2° from the normal to the ac plane, 2.83 at 2° from a and 1.15 along c, with a root mean square of 2.63.", "The resistivity times λ is 21.6 × 10⁻¹⁶ Ω m² at 3° from b, 26.4 at 2° from the normal to the bc plane and 43.2 at 2° from the normal to the ab plane, with a harmonic mean of 27.9.", "The mean plasma frequency is 1.38 eV for the majority spin and 2.24 eV for the minority spin, which add in squares. In these sums the two spins have 0.96 and 0.05 states per eV and atom, with root-mean-square velocities of 1.35 and 9.62 × 10⁵ m/s. With one relaxation time, the current's spin polarisation is 45%, in favour of the minority spin."]}, "run_times": {"this_property": ["r²SCAN single point with band energies, 7 runs (12 atoms, 288 k-points, spin-polarised): from 7.8 min (bands at 128 k-points) to 17 min (bands at 354 k-points) on 16 vCPUs (Intel Xeon), summing to 72 min.", "BoltzTraP2, band interpolation and Boltzmann transport, 3 runs (12 atoms): from 14 s (17 bands, 128 irreducible k-points) to 14 s (18 bands, 962 irreducible k-points) on 4 vCPUs (AMD EPYC), summing to 42 s.", "Together these used 19 vCPU-hours."]}}